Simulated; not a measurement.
{"formula": "CaZrGeO5", "space_group": "P-1", "property": "vacancy", "of": {"defect": "Zr vacancy", "site": ["Zr", "1b", 0, 0, 0.5], "charge": 0}, "method": {"name": "r²SCAN supercell, relaxed in a fixed cell", "program": "dft", "known_error": "In 25 pure metals the vacancy's energy was 0.3 eV from the measured one on average and up to 1.1 eV off, and five vacancies other than O's in compounds with a gap were 0.2 to 1.1 eV too low; no alloy or metallic compound was checked, and of magnetic compounds only two oxides, whose O vacancies were 0.3 and 0.9 eV too high."}, "notes": ["Those differ slightly, which adds to the error of any difference between the runs, and can by itself fail a check.", "It is in a supercell of 80 atoms that repeats every 10.5 Å.", "In the compound the chemical potential of Zr is at most its element's, and wherever it is lower, the vacancy costs less by as much.", "Only the neutral defect was calculated, though in a crystal with a gap a charged one may cost less.", "An element's sites are numbered in the order in which the structure lists them.", "The remaining notes are on the crystal's structure and ground state.", "The gap in r²SCAN is typically 20 to 30% too narrow, by our tests."], "values": {"formation_energy_with_its_atom_put_in_its_element_eV": 16.21, "the_same_with_no_atom_moved_eV": 19.45, "element_as": "ω-Zr (space group P6/mmm, lower in r²SCAN than its usual form)", "change_of_net_moment_muB": 0.0}, "structure": {"cell": {"a": 5.579, "b": 5.79, "c": 7.469, "alpha": 104.42, "beta": 101.78, "gamma": 107.29}, "sites": [["Ca", "2i", 0.3462, 0.6811, 0.2052], ["Zr", "1a", 0, 0, 0], ["Zr", "1b", 0, 0, 0.5], ["Ge", "2i", 0.3148, 0.6747, 0.7508], ["O", "2i", 0.0734, 0.6627, 0.8728], ["O", "2i", 0.1028, 0.9303, 0.2509], ["O", "2i", 0.2829, 0.3748, 0.6045], ["O", "2i", 0.3112, 0.891, 0.6251], ["O", "2i", 0.3975, 0.2459, 0.0567]], "relaxed_in": "r²SCAN", "starting_structure": "a calculated one from the Materials Project"}, "ground_state": {"method": "r²SCAN", "program": "dft", "energy_above_hull_meV_per_atom": 10, "magnetic_order": "none"}, "notes_on_the_results": {"notes": ["Of the sites that DFT relaxed, the cheapest is Zr2.", "Relaxing moves the nearest atoms: 6 O by between 0.39 Å inwards and 0.29 Å outwards. The distances that shorten by 0.4 Å or more, to under 3.6 Å, are 2 Ca–O from 3.14 to 2.28 Å, 2 O–O from 2.93 to 1.46 Å, 2 Ca–Ge from 4.12 to 3.41 Å, 2 Ca–O from 4.00 to 3.04 Å, 2 Ca–O from 3.94 to 3.21 Å, 2 Ca–O from 3.85 to 3.34 Å and 9 more, which may include new bonds. Further out, 2 Ca move by 0.7 Å.", "The crystal's gap in r²SCAN is 4.53 eV, and the vacancy leaves 6.0 electrons in it, about 0.5 eV above the valence band. Its empty levels lie down to about 0.2 eV under the conduction band, and further filled levels lie up to about 0.2 eV above the valence band.", "A learned potential (PET-OMat) gave DFT its first guess. It also pushed the atoms around this vacancy to look for other minima, and the lowest that it reached in that way led DFT to the same energy as another starting structure. From the undistorted crystal, DFT reached the same energy. Nine further starting structures for DFT, on one of the sites, had a new bond or two between the vacancy's anions, or one anion moved into the empty site. Those gave no clearly lower form. The potential also relaxed nearby atoms of other elements into the empty site. Only its lowest result was a further starting structure for DFT, with one Ca moved in from 3.5 Å away. That gave no clearly lower form. Also relaxed: Zr2 from a starting structure with an anion in the empty site, 0.07 eV higher (its largest move is O's 1.62 Å, its shortest new contact is O–O at 1.41 Å and its highest filled level lies about 0.7 eV above the valence band); Zr2 from a starting structure with another element's atom in the empty site, 0.20 eV higher (its largest move is Ca's 3.25 Å and its shortest new contact is O–O at 1.32 Å); Zr2 from a starting structure with bonded anions, 0.41 eV higher (its largest move is O's 1.67 Å, its shortest new contact is O–O at 1.40 Å and its highest filled level lies about 0.7 eV above the valence band); Zr2 from a starting structure with an anion in the empty site, 0.54 eV higher; Zr2 from a starting structure with bonded anions, 0.84 eV higher; Zr2 from a starting structure with bonded anions, 1.38 eV higher; Zr2 from a starting structure with an anion in the empty site, 1.69 eV higher. A further site was relaxed only with that potential, which puts Zr1 higher, though it can misrank them."]}, "run_times": {"this_property": ["The learned potential PET-OMat, relaxations of a supercell with a vacancy (79 atoms, 2 defect positions): 92 s on 16 vCPUs (Intel Xeon).", "r²SCAN relaxation in a fixed cell, 13 runs (8 k-points): from 38 s (79 atoms, 7 steps) to 3.0 min (79 atoms, 17 steps) on 16 vCPUs, summing to 24 min.", "r²SCAN single point, 27 runs (79 atoms): from 23 s to 3.9 min (both of those: 8 k-points, spin-polarised) on 16 vCPUs, summing to 32 min.", "r²SCAN single point, 2 runs (16 atoms): 13 s (40 k-points) and 26 s (135 k-points) on 4 vCPUs.", "r²SCAN relaxation in a fixed cell (79 atoms, 8 k-points, 10 steps): 3.6 min on 4 vCPUs (Intel Xeon).", "r²SCAN relaxation in a fixed cell (79 atoms, 8 k-points, spin-polarised, 15 steps): 12 min on 16 vCPUs (Intel Xeon).", "r²SCAN single point, 3 runs (79 atoms, 8 k-points, spin-polarised): 2.8 to 11 min each on 4 vCPUs (Intel Xeon), summing to 22 min.", "r²SCAN single point (79 atoms, 8 k-points, spin-polarised): 16 min on 4 vCPUs (Intel Xeon).", "Together these used 21 vCPU-hours.", "Its runs, timed or not, include those on the perfect crystal, but not any shared ones behind its element's energy.", "Besides those, the learned potential PET-OMat, relaxations with an atom of another element moved into the empty site: 21 min on 16 vCPUs (AMD EPYC), for 64 vacancies at once."]}}